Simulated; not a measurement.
{"formula": "CsVO2(SeO3)", "space_group": "P2_1", "property": "surface energy and band edges", "of": {"face": "(1 0 0)", "termination": "Cs, with O at 0.20 Å, O at 0.51 Å, half a plane of O at 0.70 Å, V at 1.37 Å and Se at 1.67 Å beneath it as cut"}, "method": {"name": "r²SCAN on a slab, with HSE06 for the band edges that are marked so", "program": "dft", "known_error": "In our tests on ten faces, ionisation energies were on average 0.4 eV off in HSE06 and 0.8 in r²SCAN, and up to 1.1 and 1.7 too low (MgO), and seven faces' affinities 0.3 and 0.4 eV off on average, and up to 0.9 and 1.2; the surface energy is untested."}, "notes": ["The band edges are the crystal's own, and leave out the face's states in the gap.", "The cut isn't flat, but goes round some atoms.", "The cut breaks 18.6 Cs–O (3.08 to 3.76 Å) and 2.7 V–O (1.99 Å) bonds per nm², for the two new faces together.", "The slab is bare and stoichiometric. A learned potential (PET-OMat) chose its cut and starting positions, from which r²SCAN relaxed it, with its middle held. A reconstruction may have been missed.", "The remaining notes are on the crystal's structure and ground state.", "In a chromate or an alkali metal's vanadate, the gap in r²SCAN can be too wide, as four were by 15 to 23% in our tests."], "values": {"surface_energy_J_per_m2": 0.33, "ionisation_energy_eV": 6.86, "electron_affinity_eV": 3.5, "ionisation_energy_hse06_eV": 7.55, "electron_affinity_hse06_eV": 3.05, "gap_at_face_eV": 3.15, "filled_surface_states_above_valence_top_eV": 0.21, "tensile_surface_stress_averaged_over_directions_N_per_m": 0.0, "outer_atoms_move_out_from_slab_middle_A": {"Cs": -0.18}}, "structure": {"cell": {"a": 7.916, "b": 7.909, "c": 9.495, "beta": 92.67}, "sites": [["Cs", "2a", 0.0924, 0, 0.1338], ["Cs", "2a", 0.3779, 0.2345, 0.6089], ["V", "2a", 0.0802, 0.5425, 0.2691], ["V", "2a", 0.4291, 0.6758, 0.7643], ["Se", "2a", 0.1191, 0.7435, 0.5533], ["Se", "2a", 0.3823, 0.4643, 0.0715], ["O", "2a", 0.0043, 0.1035, 0.5428], ["O", "2a", 0.0282, 0.3092, 0.334], ["O", "2a", 0.0668, 0.1341, 0.8275], ["O", "2a", 0.1872, 0.4048, 0.1267], ["O", "2a", 0.2233, 0.5982, 0.6616], ["O", "2a", 0.2422, 0.6715, 0.2896], ["O", "2a", 0.3301, 0.5034, 0.9002], ["O", "2a", 0.4189, 0.8626, 0.6876], ["O", "2a", 0.4224, 0.0715, 0.3083], ["O", "2a", 0.4727, 0.2658, 0.0587]], "relaxed_in": "r²SCAN", "starting_structure": "a calculated one from the Materials Project", "slab": {"atoms": 96, "thickness_A": 23.7, "surface_cell": {"a": 7.91, "b": 9.5, "gamma": 90.0}}}, "ground_state": {"method": "r²SCAN", "program": "dft", "energy_above_hull_meV_per_atom": 0, "magnetic_order": "none"}, "notes_on_the_results": {"notes": ["Another cut of this face gives 0.24 J/m², as the mean of its two sides."]}, "run_times": {"this_property": ["The learned potential PET-OMat, first guess at the structure, which DFT may not use (32 atoms): 10 s on 4 vCPUs (AMD EPYC).", "The learned potential PET-OMat, screening and relaxations of candidate slabs, 3 runs (at most 128 atoms): from 6.6 min (1 face) to 31 min (15 faces) on 16 vCPUs (AMD EPYC), summing to 44 min.", "r²SCAN relaxation in a fixed cell, 9 runs (cell with vacuum): from 67 s (64 atoms, 6 k-points, 7 steps) to 4.1 min (64 atoms, 6 k-points, 22 steps) on 16 vCPUs (Intel Xeon), summing to 20 min.", "r²SCAN single point, 21 runs: from 12 s (32 atoms, 3×3×3 k-mesh) to 12 min (96 atoms, 42 k-points, cell with vacuum) on 16 vCPUs (Intel Xeon), summing to 39 min.", "r²SCAN single point with band energies, 4 runs (96 atoms, 9 k-points, cell with vacuum): from 2.0 min (bands at 16 k-points) to 3.9 min (bands at 17 k-points) on 16 vCPUs (Intel Xeon), summing to 12 min.", "r²SCAN single point with band energies, 2 runs (32 atoms, bands at 1 k-point): 21 s (8 k-points) and 28 s (12 k-points) on 4 vCPUs (Intel Xeon).", "HSE06 single point with band energies (32 atoms, 8 k-points, bands at 2 k-points): 40 s on 16 vCPUs (Intel Xeon).", "HSE06 single point, 4 runs (64 atoms, 4 k-points, cell with vacuum): 2.2 to 3.4 min each on 16 vCPUs (Intel Xeon), summing to 11 min.", "Together these used 34 vCPU-hours.", "These runs were for 6 cuts of its faces together."]}}